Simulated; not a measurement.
{"material": "amorphous Si₈₇B₁₃ oxide", "nominal_atomic_percent": {"B": 4.43, "O": 65.93, "Si": 29.64}, "how_its_cells_were_made": "The learned potential PET-MAD-S 1.6 cooled 6 melts of about 99 atoms (starting temperature 4400 to 4500 K) at 120 K/ps, with its pressure corrected to DFT's, to 45% of their starting temperature, and then to 300 K in a few ps. VASP, in r²SCAN+rVV10 without spin, then relaxed each glass's atoms and volume at 0 K. Springs kept the hot anions from pairing. So fast a quench leaves more disorder than a real glass has, and the composition may really crystallise or unmix.", "cell": "Number 4 of 6. One cell's values scatter about the glass's.", "atoms_in_the_cell": {"B": 6, "O": 67, "Si": 29}, "structure": {"method": "A learned potential's quench, last relaxed in r²SCAN+rVV10 by our DFT code.", "cubic_cell_side_angstrom": 11.108, "positions_angstrom": {"B": [[1.29, 6.17, 9.87], [4.32, 9.15, 3.5], [0.43, 10.54, 0.26], [3.07, 0.2, 3.31], [1.15, 4.26, 3.41], [1.52, 9.52, 2.96]], "O": [[6.0, 8.36, 0.18], [9.1, 3.78, 2.25], [0.66, 9.24, 10.95], [7.54, 2.55, 7.16], [4.65, 8.5, 2.4], [2.14, 5.06, 3.94], [2.95, 1.27, 6.56], [3.67, 3.48, 5.39], [10.52, 10.83, 1.12], [6.24, 5.62, 6.1], [8.42, 6.25, 2.18], [10.69, 2.36, 0.91], [1.06, 1.55, 8.8], [5.72, 1.89, 0.71], [0.45, 0.77, 5.15], [7.5, 7.05, 8.72], [5.25, 5.76, 8.43], [6.22, 10.01, 5.15], [10.12, 2.99, 9.17], [4.53, 6.33, 1.1], [7.41, 4.64, 4.05], [9.35, 7.81, 4.11], [10.06, 1.26, 3.18], [3.09, 1.44, 3.87], [6.77, 7.17, 3.94], [4.57, 4.04, 11.05], [4.19, 8.49, 4.68], [1.08, 9.37, 4.24], [5.37, 7.91, 6.89], [1.58, 10.14, 6.72], [4.23, 10.16, 6.81], [8.13, 9.97, 10.85], [2.02, 10.78, 2.61], [7.89, 8.79, 2.09], [9.64, 2.69, 5.34], [6.49, 4.45, 1.72], [7.42, 4.21, 9.03], [6.56, 1.07, 3.26], [4.16, 10.52, 3.52], [7.91, 9.87, 8.38], [3.32, 1.88, 10.44], [6.55, 5.84, 10.73], [10.06, 5.52, 8.48], [1.08, 4.81, 9.74], [5.31, 1.4, 5.45], [3.61, 5.93, 6.21], [0.55, 4.57, 2.21], [8.27, 1.2, 1.26], [2.93, 10.95, 8.86], [0.75, 3.15, 4.09], [5.51, 2.46, 9.16], [9.81, 1.17, 7.34], [10.05, 4.75, 0.01], [8.28, 8.1, 6.48], [3.31, 8.53, 0.16], [10.23, 9.66, 5.82], [1.11, 6.97, 8.74], [6.2, 10.61, 1.3], [7.69, 1.27, 9.42], [7.93, 0.71, 5.45], [4.78, 5.38, 3.95], [1.37, 0.36, 11.06], [1.53, 8.45, 2.12], [1.49, 6.73, 11.09], [9.98, 0.25, 9.64], [10.72, 7.11, 6.39], [9.84, 8.14, 8.6]], "Si": [[4.79, 2.51, 10.62], [3.77, 1.89, 5.3], [10.44, 3.92, 1.34], [8.4, 10.91, 9.56], [8.11, 7.55, 3.1], [0.56, 10.3, 5.47], [9.67, 8.15, 5.65], [7.86, 4.76, 2.5], [1.74, 8.24, 0.51], [9.86, 1.13, 1.6], [6.69, 0.99, 1.65], [4.61, 7.93, 0.91], [6.28, 5.71, 4.5], [7.07, 2.63, 8.71], [10.59, 4.47, 9.6], [5.05, 9.15, 5.9], [2.19, 0.92, 9.8], [5.03, 6.32, 6.93], [10.55, 1.5, 8.74], [2.9, 10.91, 7.24], [10.79, 1.98, 4.42], [10.76, 6.93, 8.01], [5.51, 5.15, 0.63], [6.47, 0.5, 4.79], [6.73, 5.7, 9.16], [7.09, 9.38, 0.81], [8.71, 1.81, 6.33], [8.3, 8.31, 8.09], [3.49, 4.98, 4.86]]}}, "density": {"method": "The volume that VASP's r²SCAN+rVV10 gave after the learned potential's quench.", "known_error": "It was 4% from the measured density (root mean square) in 45 oxide glasses and dense films.", "g_per_cm3": 2.36}, "thermal_conductivity": {"method": "Calculated by the harmonic theory of Allen and Feldman, in r²SCAN+rVV10 without spin, by our plane-wave PAW DFT code. That relaxed the cell's atoms again at its volume, to 0.003 eV/Å, and found its force constants by perturbation theory, at 500 eV and Γ. They were interpolated to 4×4×4 wavevectors, with the long-ranged forces of the Born charges. A mode's diffusivity sums its couplings to the others by the heat flux, and we gave that sum's delta function a Gaussian's standard deviation of 1.6 meV, which is four spacings of the lower half of the modes. The modes have Bose–Einstein statistics, and the structure is frozen at every temperature. Anharmonicity, the long free paths of sound waves, any electrons' heat and a film's interfaces are left out.", "known_error": "It usually reads low, and it failed its check on films. For about 55 bulk oxide glasses at room temperature, it gave a median 0.8 of the measured value, and 0.65 to 1.1 for eight in ten. About a quarter of those were measured as diffusivities, which we multiplied by our own heat capacities. For 19 oxide and nitride films the median was 0.8 too, but that range was 0.5 to 1.6, and it predicted the changes between one laboratory's films no better than assuming none. In–Zn and In–Ga–Zn oxides read 0.45 to 0.75, and no oxide of Hf or Zr could be checked. Other temperatures are nearly unchecked, and the cold values can be much lower still, as Si₃N₄'s was at 100 K.", "at_300_k_w_per_m_k": 0.88, "along_x_y_and_z_at_300_k_w_per_m_k": [0.861, 0.928, 0.851], "by_temperature_w_per_m_k": {"100 K": 0.42, "150 K": 0.592, "200 K": 0.716, "250 K": 0.808, "300 K": 0.88, "400 K": 0.98, "500 K": 1.04, "600 K": 1.09}}, "dielectric_response": {"method": "Perturbation theory in r²SCAN+rVV10 by our DFT code, on a shifted 2×2×2 mesh, with the ions' part from the harmonic modes at Γ. One soft mode can dominate that part in a cell.", "known_error": "These weren't themselves checked against measurements. In 356 oxide cells both constants were a median 2% above those of a method in VASP, whose static constant erred by about 25% against measured oxides. That one was 1.6 to 1.8 times too high for five of nine films with much La or Zr, and only 0.4 to 0.6 of the four highest measured constants, those of Nb₂O₅, SrTa₂O₆, LaLuO₃ and a bismuth borate.", "electronic_dielectric_constant": 2.26, "static_dielectric_constant": 4.03, "mean_born_charges_e": {"B": 2.22, "O": -1.6, "Si": 3.24}}, "run_times": ["r²SCAN+rVV10 relaxation, perturbation theory with a field and Allen–Feldman sums in our DFT code (102 atoms): 410 s on 16 vCPUs (AMD EPYC)."]}